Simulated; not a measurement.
{"formula": "Ti6Co5Pd", "space_group": "Immm", "property": "electric field gradients and quadrupole couplings", "method": {"name": "r²SCAN", "program": "our DFT code", "known_error": "In our tests on 74 crystals, none a known magnet or with a U, 83 quadrupole couplings lay typically 10% from the measured ones, but small ones can be far off, and in four salts with nearly degenerate d orbitals Fe's Mössbauer splittings were mostly 1.6 to 3 times too large."}, "notes": ["The gradients are for atoms at rest. Vzz is the tensor's principal value of largest size. A coupling is the size of eQVzz/h, for the isotope's tabulated quadrupole moment Q (Stone, IAEA, INDC(NDS)-0833, 2021). A site's number counts its element's sites in the structure's order.", "The gradient at Pd is what is left of large parts that cancel. In our repeats of gradients over 0.3 × 10²¹ V/m² that passed our other checks, our DFT code's and VASP's sizes differed by over a quarter at 3 of 36 sites of Pd and 12 of 55 of Pt.", "The gradients are those of the magnetic state, whose order, uneven filling of the orbitals or slight distortion can give a site a gradient or an asymmetry that the structure's symmetry forbids. Where it makes a site's atoms differ, the largest is given. An NQR line leaves out the hyperfine field of that order, which would split it.", "The remaining notes are on the crystal's structure and ground state.", "r²SCAN puts the magnetic metals Cr, Fe and Co too low in energy beside many of their compounds, so one that has been made can seem unstable, most of all where that element is among its competing phases.", "r²SCAN can give a metal moments that are too large, or that the real one lacks, and can choose the wrong order."], "caution": "Some of these results are doubtful; see the notes after them.", "values": {"sites": {"Ti1": {"Vzz_1e21_V_per_m2": -0.32, "asymmetry": 0.42, "isotope": "49Ti", "quadrupole_coupling_size_MHz": 1.94, "highest_NQR_line_MHz": 0.408}, "Ti2": {"Vzz_1e21_V_per_m2": 0.22, "asymmetry": 0.26, "isotope": "49Ti", "quadrupole_coupling_size_MHz": 1.29, "highest_NQR_line_MHz": 0.275}, "Co1": {"Vzz_1e21_V_per_m2": 2.27, "asymmetry": 0.29, "Vzz_axis": "along b", "isotope": "59Co", "quadrupole_coupling_size_MHz": 23.0, "highest_NQR_line_MHz": 4.89}, "Co2": {"Vzz_1e21_V_per_m2": 0.39, "asymmetry": 0.78, "Vzz_axis": "along c", "isotope": "59Co", "quadrupole_coupling_size_MHz": 3.94, "highest_NQR_line_MHz": 0.789}, "Co3": {"Vzz_1e21_V_per_m2": -0.87, "asymmetry": 0.42, "Vzz_axis": "along b", "isotope": "59Co", "quadrupole_coupling_size_MHz": 8.82, "highest_NQR_line_MHz": 1.86}, "Pd": {"Vzz_1e21_V_per_m2": 0.86, "asymmetry": 0.21, "isotope": "105Pd", "quadrupole_coupling_size_MHz": 13.7, "highest_NQR_line_MHz": 4.09}}}, "structure": {"cell": {"a": 4.272, "b": 6.058, "c": 12.796}, "sites": [["Ti", "4g", 0, 0.2379, 0], ["Ti", "8l", 0, 0.2557, 0.329], ["Co", "2b", 0, 0.5, 0.5], ["Co", "4i", 0, 0, 0.1661], ["Co", "4j", 0.5, 0, 0.3351], ["Pd", "2c", 0.5, 0.5, 0]], "relaxed_in": "r²SCAN", "starting_structure": "a calculated one from the Alexandria database"}, "ground_state": {"method": "r²SCAN", "program": "our DFT code", "energy_above_hull_meV_per_atom": 37, "magnetic_order": "ferromagnetic"}, "notes_on_the_results": {"notes": ["At Co2, a coarser mesh of k-points changes the gradient by 8%.", "By Löwdin's projections, Co1's d orbitals hold 7.78 electrons, and dxy + dx²−y² − (dxz + dyz)/2 − dz² is −0.01, with z along the axis of Vzz; Co2's d orbitals hold 7.76 electrons, and dxy + dx²−y² − (dxz + dyz)/2 − dz² is +0.01, with z along the axis of Vzz; Co3's d orbitals hold 7.77 electrons, and dxy + dx²−y² − (dxz + dyz)/2 − dz² is +0.01, with z along the axis of Vzz. These counts move charge from anions to cations, so they compare only between sites with like neighbours, and to about 0.03 electron. A positive imbalance makes Vzz more positive, but uneven p orbitals, which aren't counted, often outweigh it.", "At Ti1, Ti2 and Pd, a coarser mesh of k-points may change the gradient by up to a quarter, or by 0.04 × 10²¹ V/m² where it is small."]}, "run_times": {"this_property": ["Our DFT code, r²SCAN single point with electric field gradients, 2 runs (12 atoms, spin-polarised): 38 s (540 k-points) and 68 s (1,125 k-points) on 16 vCPUs (AMD EPYC).", "Our DFT code, r²SCAN single point (12 atoms, 576 k-points, spin-polarised): 50 s on 16 vCPUs (AMD EPYC).", "Together these used 42 vCPU-minutes."]}}